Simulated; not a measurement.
{"formula": "Zn3V2Si4O14", "space_group": "C2/c", "property": "Bader charges", "method": {"name": "r²SCAN+U (U = 1 eV on V), with Bader's analysis of the density", "program": "our DFT code", "known_error": "In our tests on over 100 crystals, our DFT code's and VASP's mean charges of an element differed by 0.01 e in the median, and by about 0.3 e at most, in perchlorates, where our DFT code's match a calculation with all the electrons."}, "notes": ["Sites are numbered by element in the order of the structure's list, and are given only where an element's atoms differ by 0.05 e or more.", "A Bader charge is not an oxidation state: in a salt it's usually smaller, and in an alloy it also counts how the atoms share the space.", "Our own script averages the atoms' charges, and gives any maximum of the density on a bond between two like atoms of a non-metal or metalloid to those atoms.", "The remaining notes are on the crystal's structure and ground state.", "In our tests on oxides, the gap in r²SCAN with a U missed measured ones by 0.5 eV on average, and was about as often too wide as too narrow.", "r²SCAN+U can choose the wrong magnetic order, or give one to a crystal that really has none."], "caution": "The crystal's structure or ground state is in some doubt; see the notes after the results.", "structure": {"cell": {"a": 16.22, "b": 7.682, "c": 9.774, "beta": 122.08}, "sites": [["Zn", "4e", 0, 0.3992, 0.25], ["Zn", "8f", 0.1693, 0.1151, 0.3995], ["V", "4a", 0, 0, 0], ["V", "4e", 0, 0.8043, 0.25], ["Si", "8f", 0.1201, 0.3555, 0.0992], ["Si", "8f", 0.1822, 0.29, 0.7077], ["O", "8f", 0.0525, 0.4076, 0.9114], ["O", "8f", 0.0653, 0.2267, 0.164], ["O", "8f", 0.0822, 0.0369, 0.9163], ["O", "8f", 0.0963, 0.1576, 0.6737], ["O", "8f", 0.1526, 0.4855, 0.73], ["O", "8f", 0.2044, 0.3033, 0.565], ["O", "8f", 0.2199, 0.2711, 0.1275]], "relaxed_in": "r²SCAN+U (U = 1 eV on V)", "starting_structure": "a calculated one from the Materials Project"}, "values": {"mean_charges_e": {"Zn": 1.38, "V": 1.96, "Si": 3.33, "O": -1.53}, "charges_of_unlike_sites_e": {"O1": -1.53, "O2": -1.51, "O3": -1.22, "O4": -1.54, "O5": -1.69, "O6": -1.52, "O7": -1.69}, "mean_basin_volumes_Å3": {"Zn": 11.0, "V": 8.1, "Si": 2.7, "O": 14.1}}, "ground_state": {"method": "r²SCAN+U", "program": "our DFT code", "energy_above_hull_meV_per_atom": 90, "magnetic_order": "ferromagnetic", "kind_of_order_is_decided_in_this_method": false}, "notes_on_the_results": {"notes": ["The remaining notes are on the crystal's structure and ground state.", "The magnetic order is undecided, since the lowest states are too close to rank with confidence."]}, "run_times": {"this_property": ["Our DFT code, r²SCAN+U single point with Bader charges (46 atoms, 128 k-points, spin-polarised): 92 s on 16 vCPUs (AMD EPYC)."]}}